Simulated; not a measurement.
{"film": "hydrogenated amorphous carbon (a-C:H) with 36% H", "guest": "W", "method": "Plane-wave PAW DFT in our DFT code, at Γ, in fixed periodic cells with one added atom of the guest. Many starts were proposed by a learned potential, and r²SCAN found every structure here, with a cutoff of 330 eV, coarse grids and a held total spin. Energies are single points at those structures, with a free spin and the program's search for lower electronic states, in r²SCAN, r²SCAN+rVV10 and PBEsol at 570 eV, and in HSE06 and DD-PBE0 at 510 eV. (The cutoffs are smooth, and the program's warnings quote their upper ends, 10% higher.) Another method may prefer another site, spin or path than r²SCAN's. DD-PBE0 is PBE0 with 1/ε∞ of exact exchange, here 0.27. A full shell with a wide gap was tested for a magnetic state only in r²SCAN. There is no spin–orbit coupling, and no thermal or zero-point term. A cell's highest filled and lowest empty Kohn–Sham levels are given where they lie at the guest, shifted for its images, which can put them outside the gap.", "cells": "The film is modelled by 5 periodic cells, with no surface, which were chosen from 12 for a low energy and a wide gap. Each was built from chosen groups, with no dangling bond, by Wooten, Winer and Weaire's bond switching on our own rough springs, at a chosen 1.75 g/cm³, so its chemistry is assumed, and a deposited film has more defects. The learned potential PET-MAD-S 1.6 then relaxed each, with or without a brief anneal, and kept whichever of 20 or more local disturbances lowered it, and r²SCAN+rVV10 relaxed it to zero stress. This record uses 2 of them.", "check_against_measurements": "We found no measured energy of solution or charge level to check these against. Ten ions' bonds in silica, two silicate glasses and As₂Se₃ were a mean of 3.7% from those in X-ray absorption, and mostly too long, which missed our mark of 3%. The measured ions have compensating charges nearby, which these lack, and six are in a glass of another composition.", "known_errors": "Cells scatter by a median 0.14 eV, and in 10 trials another seed's first search moved the stablest energy by a mean of 0.15 eV (each about 6% of a typical one), and at worst by 0.65 eV. In cells four times as large, 9 energies at charge +1 moved by a mean of 0.02 eV (about 1%), 16 at +2 by 0.10 eV (2%), and 10 at higher charges by 0.25 eV (5%), and at worst by 0.53 eV. About a tenth of charged sites have a potential that is centred away from the guest, and can be further off. VASP's r²SCAN, at the same structures, differed from 21 energies of solution by a mean of 0.04 eV (1.5%). A search twice as hard found a site over 0.1 eV lower for 16 of 81 charges, and ended that much higher for 3. Real films have rarer and deeper sites, and other defects, than a few small cells do, and their density may differ.", "film_alone": {"atoms_in_a_cell": {"C": 96, "H": 54}, "density_g_per_cm3": 1.75, "r²SCAN_permittivity_at_Γ_as_a_median_of_three_cells": {"static": 3.82, "optical": 3.73}, "gap_at_Γ_eV": {"r²SCAN": 2.42, "r²SCAN+rVV10": 2.41, "PBEsol": 2.22, "HSE06": 3.15, "DD-PBE0": 4.03}}, "definitions": "An energy of solution is that of moving one atom from its own crystal (bcc W, relaxed in each semilocal method on a dense mesh), or from the vacuum, to the lowest site found in a cell. Any electrons go to or from the middle of that method's gap. A real contact sets another Fermi level, and each eV higher adds the charge × 1 eV, so a negative energy needn't mean that the metal dissolves. A charge is the whole cell's, and needn't be the guest's oxidation state. Its images are corrected by Kumagai and Oba's scheme. Charges from 0 to +2 were tried. A learned potential relaxed over 100 starts in a cell, in its voids and its bonds, and at each charge r²SCAN relaxed the lowest few and some others. In cell 1 r²SCAN also started from low sites found there for Ba. The guest replaces no atom, so a slow reaction with the film could end lower. A charge has values only if r²SCAN leaves no loose electron, hole or spin in the film in at least half of the cells, though the film's own bonds may take up or give a pair of electrons. A level under 0 or over the gap lies in a band. Two of the film's atoms count as bonded up to 0.33 Å over their covalent radii's sum, unless both are Si, Ge, B or P and they share two or more N, O or C neighbours. A bond is listed as broken or made only if their distance also changes by over 0.5 Å, and a metal's contacts with metals, Si or Ge aren't listed.", "stablest_charge_at_mid-gap": {"r²SCAN": "0", "r²SCAN+rVV10": "0", "PBEsol": "0", "HSE06": "0", "DD-PBE0": "0"}, "its_mean_energy_of_solution_eV": {"from_its_crystal": {"r²SCAN": 2.97, "r²SCAN+rVV10": 2.93, "PBEsol": 2.98}, "from_the_free_atom": {"r²SCAN": -4.95, "r²SCAN+rVV10": -5.42, "PBEsol": -6.17, "HSE06": -4.49, "DD-PBE0": -4.45}}, "references'_moments_μB": {"the_free_atom": 6.0}, "mean_charge_levels_over_the_valence_edge_eV": {"r²SCAN": {"+2/+1": -1.13, "+1/0": 0.08}, "r²SCAN+rVV10": {"+2/+1": -1.13, "+1/0": 0.09}, "PBEsol": {"+2/+1": -1.17, "+1/0": 0.14}, "HSE06": {"+2/+1": -0.82, "+1/0": 0.45}, "DD-PBE0": {"+2/+1": -0.4, "+1/0": 0.88}}, "methods_agree_on": {"the_stablest_charge": true, "the_sign_from_its_crystal": true, "the_sign_from_the_free_atom": true}, "by_charge": {"0": {"mean_from_its_crystal_eV": {"r²SCAN": 2.97, "r²SCAN+rVV10": 2.93, "PBEsol": 2.98}, "mean_from_the_free_atom_eV": {"r²SCAN": -4.95, "r²SCAN+rVV10": -5.42, "PBEsol": -6.17, "HSE06": -4.49, "DD-PBE0": -4.45}, "r²SCAN_lowest_sites": {"cell 1": {"from_its_crystal_eV": 3.67, "film's_bonds_changed": {"broken": {"C–H": 1}}, "neighbours_Å": "H 1.70, C 2.06, C 2.08, C 2.13, C 2.19, H 2.48", "guest's_Bader_charge_e": 1.51, "cell's_moment_μB": 0, "highest_filled_level": {"over_the_film's_valence_edge_eV": 0.22, "share_on_the_guest": 0.4}, "lowest_empty_level": {"over_the_film's_valence_edge_eV": 1.98, "share_on_the_guest": 0.42}, "atoms_within_3.6_Å_of_the_guest_xyz": "H 0.69 0.74 -1.36; C -1.80 0.59 0.80; C 0.69 1.20 1.56; C 1.37 -0.11 1.63; C -1.92 -0.82 0.66; C -1.74 1.50 -0.30; H 0.18 -2.18 1.17; H 1.21 2.10 1.23; C -2.25 0.96 -1.61; H -0.51 0.98 -2.71; C 0.69 -0.91 2.77; C -0.20 -2.02 2.20; C -0.35 1.31 2.67; C -1.67 -1.58 1.99; C -1.82 1.25 2.12; C -1.54 0.65 -2.70; H 0.86 -3.07 -0.42; H -1.02 -1.71 -2.54; C 2.80 -0.48 1.69; H 2.94 -1.68 -0.05; C -3.26 -1.33 0.11"}, "cell 2": {"from_its_crystal_eV": 2.27, "film's_bonds_changed": {"broken": {"C–C": 2, "C–H": 1}, "made": {"C–H": 1}}, "neighbours_Å": "C 2.11, C 2.17, C 2.17, C 2.23, C 2.24, C 2.27, C 2.28, C 2.34, C 2.34", "guest's_Bader_charge_e": 1.55, "cell's_moment_μB": 0.0, "guest's_Hirshfeld_moment_μB": 0.52, "atoms_within_3.6_Å_of_the_guest_xyz": "C -0.31 2.06 -0.29; C -1.94 -0.77 -0.58; C 0.07 1.50 -1.57; C 0.90 1.97 0.51; C -1.46 1.63 0.46; C 1.29 0.10 1.87; C -1.08 -1.20 -1.61; C 1.45 1.11 -1.45; C 0.33 -0.93 2.13; H -2.08 -1.54 0.17; C -0.96 -0.51 2.39; H 1.14 -2.25 0.75; C -0.21 -2.29 -1.36; C 1.03 1.68 2.02; H -0.57 1.43 -2.44; H -1.09 -0.75 -2.60; C 2.09 2.05 -0.44; C 0.56 -2.37 1.68; H -1.03 0.48 2.79; H 1.99 0.73 -2.31; H 1.20 -0.79 -2.87; H 3.02 -0.82 -0.82; C -3.19 0.06 -0.70; C -2.92 1.48 -0.03; C -1.44 2.37 1.78; C -0.77 -3.07 1.23; C 2.76 -0.11 2.03; C -2.15 -1.28 2.39; C -0.23 2.18 2.69; C -0.70 -3.41 -0.34"}}}, "+1": {"mean_from_its_crystal_eV": {"r²SCAN": 4.1, "r²SCAN+rVV10": 4.04, "PBEsol": 3.95}, "mean_from_the_free_atom_eV": {"r²SCAN": -3.82, "r²SCAN+rVV10": -4.32, "PBEsol": -5.19, "HSE06": -3.36, "DD-PBE0": -3.31}, "r²SCAN_lowest_sites": {"cell 1": {"from_its_crystal_eV": 5.04, "charge_correction_in_that_eV": 0.48, "film's_bonds_changed": {"broken": {"C–H": 1}, "made": {"C–H": 1}}, "neighbours_Å": "C 2.05, C 2.07, C 2.14, C 2.16, C 2.16, H 2.42, C 2.91", "guest's_Bader_charge_e": 1.44, "cell's_moment_μB": 1.0, "guest's_Hirshfeld_moment_μB": 0.53, "atoms_within_3.6_Å_of_the_guest_xyz": "C -0.52 -1.15 -1.62; C 1.38 0.08 1.54; C 0.98 1.90 -0.10; C 1.52 -1.25 0.88; C 1.87 0.95 0.51; C 0.21 0.50 2.25; H -1.71 1.70 -0.17; H -1.42 -0.57 -1.91; C 0.71 -0.94 -2.25; C -0.38 1.73 1.99; C 0.01 2.61 0.80; C -0.73 -2.56 -1.12; C -1.00 -2.71 0.39; H -2.86 -0.83 -0.02; H 0.32 0.98 -2.81; C -1.28 2.73 -0.08; H -0.21 -0.14 3.03; C 2.84 -1.21 0.09; C 3.13 0.35 -0.04; C 1.23 -2.52 1.59; H -0.97 2.97 -1.10; C 1.41 2.69 -1.35; H 0.88 2.34 -2.23; C -2.09 -2.39 1.15; C 1.59 -2.18 -2.07; C 0.67 0.12 -3.37"}, "cell 2": {"from_its_crystal_eV": 3.17, "charge_correction_in_that_eV": 0.46, "film's_bonds_changed": {"broken": {"C–C": 2, "C–H": 1}, "made": {"C–H": 1}}, "neighbours_Å": "C 2.12, C 2.20, C 2.21, C 2.21, C 2.23, C 2.30, C 2.31, C 2.36, C 2.37, H 2.43", "guest's_Bader_charge_e": 1.58, "cell's_moment_μB": 1.0, "guest's_Hirshfeld_moment_μB": 0.01, "lowest_empty_level": {"over_the_film's_valence_edge_eV": -0.14, "share_on_the_guest": 0.34}, "atoms_within_3.6_Å_of_the_guest_xyz": "C -0.37 2.06 -0.33; C 0.02 1.50 -1.60; C 1.19 0.22 1.85; C -2.01 -0.70 -0.60; C 0.85 2.01 0.46; C -1.52 1.67 0.42; C 0.23 -0.82 2.14; C -1.22 -1.14 -1.67; C 1.41 1.17 -1.50; H 1.07 -2.08 0.68; H -2.14 -1.46 0.16; C -0.34 -2.20 -1.46; C -1.06 -0.43 2.42; C 0.48 -2.24 1.62; C 0.96 1.80 1.99; H -0.63 1.39 -2.46; C 2.02 2.12 -0.48; H -1.24 -0.66 -2.64; H -1.13 0.56 2.81; H 2.95 -0.74 -0.86; H 1.96 0.79 -2.35; H 1.12 -0.68 -2.95; C -0.85 -2.96 1.17; C 2.67 0.00 1.99; C -1.51 2.42 1.73; C -3.26 0.13 -0.73; C -2.98 1.54 -0.06; C -0.78 -3.32 -0.39; C -2.25 -1.19 2.37; C -0.30 2.28 2.64"}}}, "+2": {"mean_from_its_crystal_eV": {"r²SCAN": 6.44, "r²SCAN+rVV10": 6.37, "PBEsol": 6.23}, "mean_from_the_free_atom_eV": {"r²SCAN": -1.48, "r²SCAN+rVV10": -1.98, "PBEsol": -2.92, "HSE06": -0.96, "DD-PBE0": -0.89}, "r²SCAN_lowest_sites": {"cell 1": {"from_its_crystal_eV": 7.69, "charge_correction_in_that_eV": 1.82, "film's_bonds_changed": {"broken": {"C–H": 1}, "made": {"C–H": 1}}, "neighbours_Å": "C 2.05, C 2.10, C 2.15, C 2.46, H 2.50, C 2.53", "guest's_Bader_charge_e": 1.47, "cell's_moment_μB": 2.0, "guest's_Hirshfeld_moment_μB": 1.56, "lowest_empty_level": {"over_the_film's_valence_edge_eV": -1.38, "share_on_the_guest": 0.42}, "atoms_within_3.6_Å_of_the_guest_xyz": "C 1.53 0.30 1.34; C 1.69 -1.05 0.69; C -0.33 -0.90 -1.93; C 0.42 0.76 2.12; C 2.00 1.18 0.28; C 1.18 2.14 -0.28; H -1.58 1.90 -0.38; C -0.80 -2.39 0.14; H -1.21 -0.31 -2.21; C -0.22 1.95 1.79; C -0.55 -2.30 -1.39; H -2.71 -0.57 -0.29; C 0.14 2.80 0.58; C 0.87 -0.77 -2.61; C -1.91 -2.09 0.91; H 0.08 0.19 2.98; C 1.41 -2.32 1.39; C 2.98 -0.99 -0.15; C -1.13 2.92 -0.31; H 0.56 1.17 -3.03; C 3.25 0.57 -0.28; C 0.37 -3.23 0.78; C -3.12 -1.30 0.43; H -0.82 3.14 -1.33; C 1.76 -1.98 -2.33; C 0.77 -3.03 -1.67"}, "cell 2": {"from_its_crystal_eV": 5.2, "charge_correction_in_that_eV": 1.6, "film's_bonds_changed": {"broken": {"C–C": 2, "C–H": 1}, "made": {"C–H": 1}}, "neighbours_Å": "C 2.12, C 2.20, C 2.20, C 2.21, C 2.22, C 2.29, C 2.31, C 2.36, C 2.37, H 2.43", "guest's_Bader_charge_e": 1.6, "cell's_moment_μB": 0, "atoms_within_3.6_Å_of_the_guest_xyz": "C -0.38 2.05 -0.33; C 0.01 1.50 -1.61; C -2.00 -0.70 -0.60; C 1.19 0.21 1.86; C 0.84 2.00 0.46; C -1.53 1.66 0.42; C 0.22 -0.83 2.15; C -1.21 -1.14 -1.67; C 1.40 1.17 -1.51; H 1.07 -2.08 0.66; H -2.13 -1.45 0.17; C -0.36 -2.22 -1.48; C -1.06 -0.45 2.45; C 0.48 -2.24 1.61; C 0.95 1.80 1.98; H -0.65 1.39 -2.45; C 2.01 2.11 -0.49; H -1.23 -0.66 -2.64; H -1.12 0.53 2.88; H 1.94 0.77 -2.35; H 2.94 -0.75 -0.87; H 1.11 -0.70 -2.95; C -0.85 -2.96 1.16; C -1.51 2.39 1.75; C 2.66 -0.01 1.99; C -3.26 0.12 -0.72; C -2.99 1.53 -0.06; C -0.78 -3.33 -0.40; C -2.25 -1.20 2.38; C -0.30 2.27 2.64"}}}}, "doubts": ["Some of these results are doubtful; see the notes after them."], "notes_on_the_results": {"doubts": ["No lower charge than the stablest was tried.", "At charge 0 in cell 1, a site that was lower only by the film's own settling was passed over.", "At charge 0 in cell 2, the state in r²SCAN, r²SCAN+rVV10, PBEsol, HSE06 and DD-PBE0 has a moment of about 0 μB, but the structure was found with 2.", "At charge 0 in cell 2, the charge may only just stay at the guest, as it didn't in the search's first look, which can have been at another site.", "At charge +1 in cell 1, the film ends 1.02 eV lower in r²SCAN once the guest is taken out again, and that gain isn't counted.", "At charge +2 in cell 1, the charge may only just stay at the guest, as it didn't in the search's first look, which can have been at another site.", "At charge +2 in cell 1, the film ends 1.02 eV lower in r²SCAN once the guest is taken out again, and that gain isn't counted."]}, "run_times": ["the guest's starting places, by geometry alone, 2 runs: 14 s each on 4 vCPUs (AMD EPYC 9755).", "relaxations with a learned potential, and not DFT, 12 runs (151 atoms): 5 to 40 s each on one shared H100.", "relaxations at each charge, in r²SCAN at the searches' cutoff, in our DFT code, 2 runs (151 atoms): 117 to 150 s each on one H100.", "relaxations at each charge, in r²SCAN at the searches' cutoff, in our DFT code, 4 runs (151 atoms): 268 to 1,202 s each on 4 vCPUs (AMD EPYC 9755).", "single points in r²SCAN, then r²SCAN+rVV10, then PBEsol, with the search for lower states, in our DFT code, 8 runs (150 to 151 atoms): 64 to 275 s each on 8 vCPUs (AMD EPYC, AMD EPYC 9755).", "single points in HSE06, then DD-PBE0, with the search for lower states, in our DFT code, 2 runs (150 atoms): 14 s each on one H200.", "relaxations of the film with the guest taken out, in r²SCAN at the searches' cutoff, in our DFT code, 4 runs (150 atoms): 101 to 226 s each on 4 vCPUs (AMD EPYC 9755).", "single points in r²SCAN, with the search for lower states, in our DFT code, 3 runs (150 atoms): 164 to 364 s each on 8 vCPUs (AMD EPYC 9755).", "single points in HSE06, then DD-PBE0, with the search for lower states, in our DFT code (151 atoms): 767 s on 16 vCPUs (Intel Xeon 6975P-C).", "single points in HSE06, then DD-PBE0, with the search for lower states, in our DFT code, 5 runs (151 atoms): 25 to 39 s each on one H100.", "the free atom in r²SCAN, in our DFT code (1 atoms): 44 s on 8 vCPUs (AMD EPYC).", "the free atom in r²SCAN+rVV10, in our DFT code (1 atoms): 45 s on 8 vCPUs (AMD EPYC).", "the free atom in PBEsol, in our DFT code (1 atoms): 18 s on 8 vCPUs (AMD EPYC).", "the free atom in HSE06, in our DFT code (1 atoms): 46 s on 8 vCPUs (AMD EPYC).", "the free atom in DD-PBE0, in our DFT code (1 atoms): 240 s on 8 vCPUs (Intel Xeon).", "the guest's own crystal, relaxed in r²SCAN, in our DFT code (1 atoms): 10 s on 8 vCPUs (AMD EPYC).", "the guest's own crystal, relaxed in r²SCAN+rVV10, in our DFT code (1 atoms): 9 s on 8 vCPUs (AMD EPYC).", "the guest's own crystal, relaxed in PBEsol, in our DFT code (1 atoms): 8 s on 8 vCPUs (AMD EPYC)."]}